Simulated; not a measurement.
{"formula": "CdZnSe2", "space_group": "P-4m2", "property": "point defect", "of": {"defect": "Cd on Zn's site"}, "method": {"name": "DD-RSH-CAM supercell at one k-point, with the atoms held where r²SCAN+rVV10 left them after a search in PBEsol, and corrected for its size", "program": "VASP 6.6.1, with our DFT code for the band gap and the permittivities, and pydefect 0.10.1 for the correction", "known_error": "This sort of defect wasn't checked systematically, but donors' levels deeper than 0.1 eV were 0.4 eV from measured ones on average, and anion vacancies' 0.2 eV."}, "notes": ["Charges from +2 to −2 were calculated, in a supercell of 48 atoms whose images lie 11.0 Å apart. There, at one mean-value k-point, away from Γ, VASP relaxed 13 defect structures with PBEsol, and then, with r²SCAN+rVV10, the best at each charge that the defect held. A relaxation stops, often at its first step in the second functional, once it is predicted to gain under 4 meV more in the first or 8 meV in the second, and that gain is counted. One that runs out of steps may have up to 50 meV left. The size correction (after Kumagai and Oba) uses a static permittivity of 9.6 to 9.8 by axis.", "An electron that might trap itself beside it wasn't sought. Only the nearest neighbours are listed, so longer bonds may be left out.", "The remaining notes are on the crystal's structure and ground state.", "The gap in r²SCAN+rVV10 is typically 20 to 30% too narrow, by our tests."], "structure": {"cell": {"a": 4.125, "c": 5.939}, "sites": [["Cd", "1a", 0, 0, 0], ["Zn", "1c", 0.5, 0.5, 0.5], ["Se", "2g", 0, 0.5, 0.2739]], "relaxed_in": "r²SCAN+rVV10", "starting_structure": "a calculated one from the Materials Project"}, "values": {"host_band_gap_eV": 2.38, "stable_charges": [0], "transition_levels": []}, "ground_state": {"method": "r²SCAN+rVV10", "program": "our DFT code", "energy_above_hull_meV_per_atom": 14, "magnetic_order": "none"}, "notes_on_the_results": {"notes": ["VASP then ran DD-RSH-CAM on one of the defect's structures and on the perfect cell, with the atoms held. Those are the states that were stable in r²SCAN or might become so, and the hybrid hasn't tested any other charge. The valence-band top is the perfect cell's highest level, moved by r²SCAN's step from its k-point to the true top, and the gap of 2.4 eV is DD-RSH-CAM's by our DFT code. DD-RSH-CAM's share of exact exchange falls from 100% at short range to 15% at long range, which is the inverse of the crystal's electronic permittivity, and is half way between at 0.4 Å.", "The defect is neutral at every Fermi level, with no level found in the gap. No positive state was found to be stable in the gap. No negative state was found to be stable in the gap.", "Counting from the valence-band top, the study from r²SCAN+rVV10's energies, in HSE06's gap of 1.8 eV, has no level in the gap.", "At a charge of 0, it has 4 Se at 2.62 Å, where Zn had 4 Se at 2.46 Å.", "The remaining notes are on the crystal's structure and ground state.", "Another structure of this formula, one built by analogy in space group I-42d, lies 10 meV per atom below the crystal."]}, "run_times": {"this_property": ["Our DFT code, r²SCAN DFPT permittivity and Born charges with their ground state (4 atoms, 216 k-points, 1,000-point k-mesh for the density and further k-points of its own for the field's response): 58 s on 4 vCPUs (AMD EPYC).", "Our DFT code, RPA@r²SCAN dielectric matrix at one q-point with its ground state (4 atoms, 4 k-points, 907 empty bands, 150 eV screening cutoff): 8 s on 16 vCPUs (AMD EPYC).", "Our DFT code, DD-RSH-CAM single point (4 atoms, 245 k-points): 34 s on 16 vCPUs (AMD EPYC).", "Our DFT code, r²SCAN single point, 2 runs (4 atoms): 8 s (96 k-points) and 8 s (392 k-points) on 4 vCPUs (AMD EPYC).", "Our DFT code, r²SCAN single point with band energies, 3 runs (4 atoms): from 6 s (96 k-points, bands at 3 k-points) to 13 s (245 k-points, bands at 4 k-points) on 4 vCPUs, summing to 28 s.", "Our DFT code, HSE06 single point (4 atoms, 245 k-points): 20 s on 16 vCPUs (AMD EPYC).", "Our DFT code, r²SCAN DFPT Γ-point phonons, permittivity and Born charges with their ground state (4 atoms, 216 k-points, 1,000-point k-mesh for the density and further k-points of its own for the field's response): 3.3 min on 4 vCPUs (Intel Xeon).", "pydefect, finite-size charge corrections, 14 runs: 2 to 3 s each on 4 vCPUs (AMD EPYC), summing to 33 s.", "Its runs, timed or not, include those on the perfect crystal, and the semilocal search for the defect's structures."]}}